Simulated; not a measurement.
{"formula": "La6Co2Ir", "space_group": "P-31m", "property": "a calculation that gave no result", "of": {"calculation": "the spins' linear response", "settings": {"transition": "Curie", "functional": "r2SCAN"}}, "method": {"name": "the spins' linear response, for the crystal as relaxed in r²SCAN+rVV10", "program": "dft"}, "notes": ["The remaining notes are on the crystal's structure and ground state.", "r²SCAN puts the magnetic metals Cr, Fe and Co too low in energy beside many of their compounds, so one that has been made can seem unstable, most of all where that element is among its competing phases."], "caution": "The crystal's structure or ground state is in some doubt; see the notes after the results.", "structure": {"cell": {"a": 7.095, "c": 6.557}, "sites": [["La", "6k", 0.3433, 0, 0.2244], ["Co", "2c", "1/3", "2/3", 0], ["Ir", "1a", 0, 0, 0]], "relaxed_in": "r²SCAN+rVV10", "starting_structure": "a calculated one from the Alexandria database"}, "ground_state": {"method": "r²SCAN+rVV10", "program": "dft", "energy_above_hull_meV_per_atom": 118, "magnetic_order": "ferromagnetic", "kind_of_order_is_decided_in_this_method": false}, "notes_on_the_results": {"notes": ["The calculation in r²SCAN gave no ordering temperature. In this calculation the moments die, so there is nothing to couple.", "The remaining notes are on the crystal's structure and ground state.", "The magnetic order is undecided, since no order with opposed spins was tried. DFT often gives a metal weak moments that the real one lacks, so this one's may not be real."]}, "run_times": {"this_calculation": ["r²SCAN single point (9 atoms, 4×4×4 k-mesh, spin-polarised, light settings): 21 s on 4 vCPUs (AMD EPYC)."]}}